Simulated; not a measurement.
{"formula": "CuHg2AlS4", "space_group": "I-4", "property": "point defect", "of": {"defect": "Mn on Cu's site"}, "method": {"name": "DD-RSH-CAM supercell at one k-point, with the atoms held where r²SCAN left them after a search in PBEsol, and corrected for its size", "program": "VASP 6.6.1, with our DFT code for the band gap and the permittivities, and pydefect 0.10.1 for the correction", "known_error": "Only four levels of V to Ni in semiconductors were checked, which were 0.5 eV from measured ones on average and up to 1.2."}, "notes": ["Those differ slightly, which adds to the error of any difference between the runs, and can by itself fail a check.", "Charges from +4 to 0 were calculated, in a supercell of 48 atoms whose images lie 10.5 Å apart. There, at one mean-value k-point, away from Γ, VASP relaxed 23 defect structures with PBEsol, and then, with r²SCAN, the best at each charge that the defect held. A relaxation stops, often at its first step in the second functional, once it is predicted to gain under 4 meV more in the first or 8 meV in the second, and that gain is counted. One that runs out of steps may have up to 50 meV left. The size correction (after Kumagai and Oba) uses a static permittivity of 14.1 to 19.0 by axis, from our DFT code's perturbation theory with r²SCAN. That functional gives this crystal a direct gap of only 0.50 eV, so the permittivity is a rough one, from a coarse k-mesh that avoids the points of high symmetry.", "Only the nearest neighbours are listed, so longer bonds may be left out.", "The remaining notes are on the crystal's structure and ground state.", "r²SCAN puts Cu's and Ag's filled d levels too high, so such a compound's gap is typically 0.6 to 1.1 eV too narrow, and can close."], "caution": "Some of these results are doubtful; see the notes after them.", "structure": {"cell": {"a": 5.648, "c": 10.938}, "sites": [["Cu", "2a", 0, 0, 0], ["Hg", "2b", 0, 0, 0.5], ["Hg", "2c", 0, 0.5, 0.25], ["Al", "2d", 0, 0.5, 0.75], ["S", "8g", 0.2057, 0.2531, 0.8745]], "relaxed_in": "r²SCAN", "starting_structure": "a calculated one from the Alexandria database"}, "values": {"host_band_gap_eV": 1.78, "stable_charges": null, "transition_levels": [{"charges": "+2/+1", "above_valence_band_eV": null, "below_conduction_band_eV": null}, {"charges": "+1/0", "above_valence_band_eV": null, "below_conduction_band_eV": null}]}, "ground_state": {"method": "r²SCAN", "program": "our DFT code", "energy_above_hull_meV_per_atom": 16, "magnetic_order": "none"}, "notes_on_the_results": {"notes": ["VASP then ran DD-RSH-CAM on four of the defect's structures and on the perfect cell, with the atoms held. Those are the states that were stable in r²SCAN or might become so, with any other spin that lay lowest in PBEsol but that neither of the two could hold, and the hybrid hasn't tested any other charge. The valence-band top is the perfect cell's highest level, moved by r²SCAN's step from its k-point to the true top, and the gap of 1.8 eV is DD-RSH-CAM's by our DFT code. These values leave out spin–orbit coupling, which narrows the ground state's gap by 0.03 eV. DD-RSH-CAM's share of exact exchange falls from 100% at short range to 12% at long range, which is the inverse of the crystal's electronic permittivity, and is half way between at 0.4 Å. In our tests DD-RSH-CAM gives Cu₂O its measured gap, but makes those of CuCl, CuBr and CuI 0.5 to 0.8 eV too wide.", "A charge of +3 or +4 isn't counted, since its last carriers may belong to the host, and stay near the defect only in so small a cell. But it may be a real state of the defect.", "As the Fermi level rises through the gap, the defect's charge seems to go from +4 to +3, then +2, then +1, then 0. (+4/+3) isn't settled: at a charge of +3, a further electron may well be held like the one before it, but this method can't show by how much. (+3/+2) isn't settled: at a charge of +3, a further electron may well be held like the one before it, but this method can't show by how much. (+2/+1) isn't settled: at a charge of +2, a further electron may well be held like the one before it, but this method can't show by how much. (+1/0) isn't settled: at a charge of +1, a further electron may well be held like the one before it, but this method can't show by how much. It isn't known whether the defect can turn negative.", "Counting from the valence-band top, the study from r²SCAN's energies, in HSE06's gap of 1.3 eV, has (+1/0) not settled.", "At a charge of +4, with four unpaired electrons and 61% of the atoms' spin on one Mn, it has 4 S at 2.36 Å, where Cu had 4 S at 2.30 Å.", "In DD-RSH-CAM some of the charge is in a band at a charge of 0, so that state is left out.", "Where Mn has a partly filled d or f shell, its levels are less sure, since its structures and spins come from semilocal functionals, and a hybrid too can misplace such a shell. At a charge of +4 the host's own atoms have taken moments in the hybrid, which the runs without spin lack. That can make it far too stable, so these levels and energies can't be trusted.", "These further numbers aren't settled. A state at a charge of 0 isn't counted, since some of the charge is in a band. If it is counted, then by DD-RSH-CAM's own states, at +4, +3, +1 and 0, (+1/0) lies 0.75 eV inside the conduction band, and (+4/+3) lies 0.81 eV inside the conduction band. The energy of so spread an electron depends on the cell. At its one k-point, the perfect crystal's lowest empty level lies 1.02 eV above the conduction-band bottom, and the electron gains up to 0.21 eV by exchange with itself."]}, "run_times": {"this_property": ["Our DFT code, r²SCAN DFPT permittivity and Born charges with their ground state (8 atoms, 245 k-points, further k-points of its own for the field's response): 47 s on 16 vCPUs (AMD EPYC).", "Our DFT code, RPA@r²SCAN dielectric matrix at one q-point with its ground state (8 atoms, 4 k-points, 728 empty bands, 150 eV screening cutoff): 7 s on 16 vCPUs (AMD EPYC).", "Our DFT code, DD-RSH-CAM single point (8 atoms, 5×5×5 k-mesh): 55 s on 16 vCPUs (AMD EPYC).", "Our DFT code, DD-RSH-CAM's screened stand-in single point with band energies (8 atoms, 5×5×5 k-mesh, bands at 1 k-point): 63 s on 16 vCPUs (Intel Xeon).", "Our DFT code, r²SCAN single point (8 atoms, 4×4×4 k-mesh): 11 s on 4 vCPUs (Intel Xeon Platinum 8259CL).", "Our DFT code, HSE06 single point with band energies (8 atoms, 5×5×5 k-mesh, bands at 1 k-point): 36 s on 16 vCPUs (AMD EPYC).", "Our DFT code, r²SCAN single point with band energies (8 atoms, 5×5×5 k-mesh, bands at 4 k-points): 7 s on 4 vCPUs (Intel Xeon).", "Our DFT code, r²SCAN DFPT permittivity and Born charges with their ground state (8 atoms, 4×4×4 k-mesh): 10 min on 4 vCPUs (Intel Xeon Platinum 8259CL).", "Our DFT code, r²SCAN DFPT Γ-point phonons with their ground state (8 atoms, 4×4×4 k-mesh): 30 min on 4 vCPUs (Intel Xeon Platinum 8259CL).", "pydefect, finite-size charge corrections, 28 runs: 2 to 5 s each on 4 vCPUs, summing to 92 s.", "Its runs, timed or not, include those on the perfect crystal, and the semilocal search for the defect's structures."]}}